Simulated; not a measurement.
{"formula": "Cs2CeTm2S6", "space_group": "C2/m", "property": "relaxed structure and formation energy", "method": {"name": "r²SCAN+rVV10", "program": "our DFT code", "known_error": "On compounds with a large volume per atom in our tests, it missed measured formation enthalpies by 0.06 eV per atom and volumes by 1.7% on average. Its competing phases and elements may have used any of our builds. Put on one zero, their energies agreed within 0.13 meV per atom in nine of ten, but about one magnetic run in fifty ended in another state."}, "notes": ["A learned potential took the relaxation's first steps, and DFT finished it. No distortion of lower symmetry was looked for, except any that an order of spins or orbitals brings, so the crystal may be unstable against one.", "The hull is built from a list of measured and predicted phases of these elements, in the same method. Most of those were relaxed by a learned potential and then loosely by DFT, which in a few left the potential's cell as it was.", "A label such as S1 counts that element's sites, in the structure's order.", "The formation energy is relative to bcc Cs, fcc Ce, hcp Tm (taken without spin, though weak 5d moments would lower that metal by about 25 meV per atom in r²SCAN with 4f frozen) and orthorhombic S₈.", "Our list of phases has no other structure of this formula, so none was compared.", "Tm is calculated as trivalent, with its 4f electrons held in the core, so their moment and levels are left out. Its PAW file is pslibrary's, regenerated with an added f projector that was set by agreement with VASP.", "Holding 4f in the core leaves false steps in formation energy from one lanthanide to the next. The energy above the hull mostly cancels these steps. r²SCAN leaves the 4f electron of trivalent Ce at the Fermi level, which can make an insulator a metal. A partly filled 4f shell has several states in r²SCAN, and a calculation can end in one that is up to 0.1 eV per atom above the lowest. A frozen 4f shell overstates the lanthanides' contraction. In our r²SCAN tests against measured cells, insulators' volumes were typically 2% too large with Pr or Nd and 1 to 2% too small with Dy to Tm, against 0.5% too large with Y, La or Lu. Tm's empty 4f level may really lie below the conduction band, and narrow the gap.", "The gap in r²SCAN+rVV10 is typically 20 to 30% too narrow, by our tests."], "caution": "Some of these results are doubtful; see the notes after them.", "values": {"formation_energy_eV_per_atom": -2.141, "energy_above_hull_meV_per_atom": 14, "band_gap_eV": 1.47, "gap_is_direct": true, "least_direct_gap_eV": 1.47, "density_g_per_cm3": 4.64, "volume_Å3_per_atom": 30.49, "magnetic_order_without_the_4f_moments_of_Tm": "none", "dimensions_of_bonding": 3, "is_polar": false, "nearest_neighbours_Å": {"Tm–S": 2.71, "Ce–S": 2.73, "Cs–S": 3.47}, "neighbours": {"Cs": "6 S (2 at 3.47 and 4 at 3.50 Å)", "Ce": "6 S at 2.73 Å [CeS₆ octahedron, angles 85 to 95°]", "Tm": "6 S at 2.71 Å [TmS₆ octahedron, angles 85 to 94°]", "S1": "2 Tm at 2.71 Å, 1 Ce at 2.73 Å and 2 Cs at 3.50 Å", "S2": "2 Tm at 2.71 Å, 1 Ce at 2.73 Å and 2 Cs at 3.47 and 3.50 Å"}, "shortest_distances_of_other_pairs_Å": {"Cs–Cs": 3.97, "Ce–Tm": 3.97, "Tm–Tm": 3.98}, "lowest_mixture_of_other_formulas": [{"formula": "CsTmS2", "space_group": "P6_3/mmc", "share_of_atoms": 0.643, "formation_energy_eV_per_atom": -2.178, "structure_is_from": "the Materials Project"}, {"formula": "Ce3S5", "space_group": "Pnma", "share_of_atoms": 0.168, "formation_energy_eV_per_atom": -2.321, "structure_is_by_analogy": true}, {"formula": "CsCe2S6", "space_group": "Amm2", "share_of_atoms": 0.126, "formation_energy_eV_per_atom": -1.72, "structure_is_by_analogy": true}, {"formula": "CsTm3S5", "space_group": "Pnma", "share_of_atoms": 0.063, "formation_energy_eV_per_atom": -2.346, "structure_is_by_analogy": true}], "energy_above_that_mixture_meV_per_atom": 14}, "structure": {"cell": {"a": 6.882, "b": 11.949, "c": 8.479, "beta": 105.85}, "sites": [["Cs", "4g", 0, 0.1673, 0], ["Ce", "2c", 0, 0, 0.5], ["Tm", "4h", 0, 0.3335, 0.5], ["S", "4i", 0.2761, 0, 0.3223], ["S", "8j", 0.2271, 0.1681, 0.6774]], "relaxed_in": "r²SCAN+rVV10", "before_relaxation": {"source": "a calculated one from the Alexandria database", "space_group": "C2/m", "cell": {"a": 6.96, "b": 12.077, "c": 8.563, "beta": 105.91}, "sites": [["Cs", "4g", 0, 0.1674, 0], ["Ce", "2c", 0, 0, 0.5], ["Tm", "4h", 0, 0.3336, 0.5], ["S", "4i", 0.2754, 0, 0.3246], ["S", "8j", 0.226, 0.1681, 0.6754]]}}, "notes_on_the_results": {"notes": ["Through its 6 S, Ce shares edges with 6 Tm. Through its 6 S, Tm shares edges with 3 Ce and 3 Tm. That count leaves out Cs.", "The relaxed crystal is itself among the listed phases, one from Alexandria.", "No moments survive from a start with parallel spins.", "The band gap is direct, at Γ. The conduction bands are as low at the zone-boundary point k = (0.5, 0.5, −0.5), to within 0.01 eV. Here k is in the reciprocal axes of the conventional cell.", "Its Ce comes out tetravalent, with no moment, which is doubtful in a compound without N, O, F or Cl: in our tests Ce was trivalent in all 30 such compounds that had a gap and a measured structure, though most of their formulas ask for that. So the real crystal, if it exists, may have moments on Ce, and then a narrower gap or none, whatever the method's usual error."]}, "run_times": {"relaxation_and_ground_state": ["The learned potential PET-OMat, first guess at the structure, which DFT may not use (11 atoms): 9 s on 4 vCPUs (Intel Xeon).", "Our DFT code, r²SCAN+rVV10 single point (11 atoms, 30 k-points, spin-polarised): 21 s on 4 vCPUs (Intel Xeon).", "Our DFT code, r²SCAN+rVV10 single point (11 atoms, 120 k-points): 14 s on 16 vCPUs (Intel Xeon).", "Our DFT code, r²SCAN+rVV10 relaxation (11 atoms, 30 k-points, 5 steps): 15 s on 16 vCPUs (Intel Xeon).", "Our DFT code, r²SCAN+rVV10 single point with band energies, 2 runs (11 atoms, 30 k-points): 8 s (bands at 77 k-points) and 8 s (bands at 35 k-points) on 16 vCPUs.", "Together these used 14 vCPU-minutes."]}}